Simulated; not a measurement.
{"series": "ScCp2Cl* → Sc(cyclo[CCHCHCHCH])CpCl* + H* (Cp is cyclopentadienyl, C5H5) on Al₃Sc(111)", "what_changes": "the layer that covers the face", "about": "These values are gathered from the members' own records, and the series may have further members that aren't given here. A pair of members is compared in the methods that have both. The methods disagree on it if two put it in opposite orders, each by more than any stated margin, and it's otherwise too close to tell if one is within that margin. Signs are counted likewise. A percentage is null where the mean size is within the margin. Agreement between methods doesn't show that they're right.", "quantities": [{"quantity": "the top above the free molecule, in eV", "methods_and_checks": ["Plane-wave PAW DFT. rev-vdW-DF2 made the structures and vibrations, from starts that learned potentials proposed, and r²SCAN+rVV10, optB88-vdW and RPBE are single points on those structures. optB88-vdW is close kin to rev-vdW-DF2, so their agreement shows little. RPBE has no dispersion, so it binds large fragments too weakly, to the slab and to each other. A star marks what is adsorbed. Energies are electronic, with no zero-point energy unless they say so. PET-MAD ran with D3 dispersion. A covered cell keeps its whole layer, and no barrier to getting through that is counted. Against 15 barriers of small molecules on Ru, Rh, Ir and NiAl, derived from measurements (three are those of functionals that match molecular beams, one of them RPBE), the mean absolute error was 0.41 eV (46% of the mean size) in rev-vdW-DF2, 0.50 (55%) in r²SCAN+rVV10, 0.35 (39%) in optB88-vdW and 0.16 (18%) in RPBE. On average rev-vdW-DF2 put the 7 from the gas 0.56 eV (77%) too low, the 5 splittings on the surface 0.29 eV (31%) too low and the 3 recombinations 0.28 eV (22%) too high. In rev-vdW-DF2, 29 differences between them of over 0.2 eV (0.87 on average) were 58% off, and 86% had the right sign. So rev-vdW-DF2 missed our pass mark (0.2 eV and 25%, with differences under 50% off and 85% right in sign). RPBE met it. Trends between faces are barely tested. No measured case had a halogen, a precursor or a large ligand, or was on Mo or a silicide. That check is of clean faces. Among spectators only two values were checked, water's binding among O on Ru and CO's barrier to burning among O on Rh (with 0.44 of a layer, against the measured 0.5), and the mean absolute error was 0.18 eV (20% of the mean size) in rev-vdW-DF2, 0.33 (37%) in r²SCAN+rVV10, 0.18 (21%) in optB88-vdW and 0.27 (30%) in RPBE. These are too few for a pass."], "members": [{"member": "none", "rev-vdW-DF2": -0.81, "r²SCAN+rVV10": -0.83, "optB88-vdW": -0.83, "RPBE": 0.96}, {"member": "(Cp)*, 5 in the cell, or 2.5 a nm² (Cp is cyclopentadienyl, C5H5)", "note": "Its own record lists doubts.", "rev-vdW-DF2": 0.2, "r²SCAN+rVV10": 0.19, "optB88-vdW": -0.02, "RPBE": 2.19}, {"member": "CH3CH(CH2)CH3*, 7 in the cell, or 3.4 a nm² (CH3CH(CH2)CH3 is isobutyl, C4H9)", "rev-vdW-DF2": 1.06, "r²SCAN+rVV10": 1.06, "optB88-vdW": 0.87, "RPBE": 3.93}, {"member": "C2H5*, 11 in the cell, or 5.4 a nm²", "note": "Its own record lists doubts.", "rev-vdW-DF2": 1.38, "r²SCAN+rVV10": 1.31, "optB88-vdW": 1.18, "RPBE": 3.85}, {"member": "CH3*, 14 in the cell, or 6.9 a nm²", "note": "Its own record lists doubts. ", "rev-vdW-DF2": 1.06, "r²SCAN+rVV10": 1.07, "optB88-vdW": 0.85, "RPBE": 2.78}, {"member": "Cl*, 14 in the cell, or 6.9 a nm²", "note": "Its own record lists doubts.", "rev-vdW-DF2": 0.01, "r²SCAN+rVV10": -0.11, "optB88-vdW": -0.12, "RPBE": 2.51}, {"member": "H*, 21 in the cell, or 10.3 a nm²", "note": "Its own record lists doubts.", "rev-vdW-DF2": 0.07, "r²SCAN+rVV10": 0.13, "optB88-vdW": -0.1, "RPBE": 1.73}, {"member": "Sc*, 21 in the cell, or 10.3 a nm²", "note": "Its own record lists doubts.", "rev-vdW-DF2": -3.18, "r²SCAN+rVV10": -3.24, "optB88-vdW": -3.24, "RPBE": -0.78}, {"member": "Al*, 31 in the cell, or 15.3 a nm²", "note": "Its own record lists doubts.", "rev-vdW-DF2": -0.28, "r²SCAN+rVV10": -0.2, "optB88-vdW": -0.37, "RPBE": 1.06}], "agreement": {"margin": 0.05, "all methods but RPBE": {"on_each_member's_sign": {"agree": 6, "disagree": 1, "too_close_to_tell": 2}, "on_each_pair's_order": {"agree": 34, "disagree": 0, "too_close_to_tell": 2}}, "all methods": {"on_each_member's_sign": {"agree": 4, "disagree": 4, "too_close_to_tell": 1}, "on_each_pair's_order": {"agree": 32, "disagree": 3, "too_close_to_tell": 1}}, "r²SCAN+rVV10 against rev-vdW-DF2": {"on_each_member's_sign": {"agree": 8, "disagree": 0, "too_close_to_tell": 1}, "on_each_pair's_order": {"agree": 35, "disagree": 0, "too_close_to_tell": 1}, "mean_difference": -0.0144, "mean_absolute_difference_as_percent_of_the_mean_size": 5.3, "mean_absolute_difference_in_changes_between_members_as_percent_of_their_mean_size": 5.1}, "optB88-vdW against rev-vdW-DF2": {"on_each_member's_sign": {"agree": 6, "disagree": 1, "too_close_to_tell": 2}, "on_each_pair's_order": {"agree": 34, "disagree": 0, "too_close_to_tell": 2}, "mean_difference": -0.143, "mean_absolute_difference_as_percent_of_the_mean_size": 16.0, "mean_absolute_difference_in_changes_between_members_as_percent_of_their_mean_size": 5.7}, "RPBE against rev-vdW-DF2": {"on_each_member's_sign": {"agree": 6, "disagree": 2, "too_close_to_tell": 1}, "on_each_pair's_order": {"agree": 32, "disagree": 3, "too_close_to_tell": 1}, "mean_difference": 2.08, "mean_absolute_difference_as_percent_of_the_mean_size": 232.5, "mean_absolute_difference_in_changes_between_members_as_percent_of_their_mean_size": 40.3}}}]}